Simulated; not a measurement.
{"formula": "SnWO4", "space_group": "Pnna", "property": "phonon spectrum", "method": {"name": "harmonic phonons by finite displacements in r²SCAN", "program": "Our DFT code for the forces and phonopy 4.13 for the interpolation, with our own scripts for the force constants and sums", "known_error": "In our tests of r²SCAN, 11 of 136 crystals with a measured structure had an imaginary mode, and in 7 crystals whose lowest mode was at 20i to 73i cm⁻¹, VASP's lay within 9 cm⁻¹ of it."}, "notes": ["The force constants are from frozen waves at 10 distinct wavevectors, on a superlattice that is at least 15 Å across.", "The LO–TO splitting is from Born charges and ε∞ found by perturbation theory in our DFT code with r²SCAN.", "The zone's boundary is listed only where a wave doubles the cell.", "The dispersion's lines are in the reciprocal axes of the conventional cell, and run from Γ up to the wave that doubles the primitive cell. A point with * is interpolated, which is least sure for the lowest branches, and can make a real mode imaginary. At ζ = 0 the longitudinal modes have their shift for that direction.", "A negative frequency is an imaginary one.", "Wavevectors q are in the reciprocal axes of the conventional cell.", "The values leave out spin–orbit coupling.", "The remaining notes are on the crystal's structure and ground state.", "The gap in r²SCAN is typically 20 to 30% too narrow, by our tests."], "caution": "Some of these results are doubtful; see the notes after them.", "values": {"has_imaginary_modes": true, "most_imaginary_frequency_cm-1": -10, "most_imaginary_at": "Γ", "highest_frequency_cm-1": 974, "optical_frequencies_at_gamma_cm-1": [-10, 51, 54, 63, 75, 76, 76, 82, 103, 104, 105, 106, 107, 138, 146, 151, 155, 155, 161, 163, 194, 199, 205, 206, 206, 213, 222, 252, 269, 274, 280, 288, 294, 305, 307, 312, 318, 326, 327, 349, 353, 357, 373, 379, 385, 399, 404, 418, 418, 421, 426, 444, 449, 511, 529, 542, 637, 642, 665, 670, 712, 713, 729, 760, 766, 787, 813, 974, 974], "frequencies_at_zone_boundary_cm-1": {"q = (0, 1/2, 0)": [25, 25, 39, 39, 63, 63, 73, 73, 74, 74, 80, 80, 106, 106, 123, 123, 147, 147, 159, 159, 165, 165, 181, 181, 205, 205, 214, 214, 218, 218, 257, 257, 284, 284, 299, 299, 302, 302, 309, 309, 328, 328, 357, 357, 369, 369, 387, 387, 402, 402, 420, 420, 422, 422, 448, 448, 536, 536, 640, 640, 667, 667, 712, 712, 723, 723, 764, 764, 812, 812, 974, 974], "q = (1/2, 0, 0)": [38, 38, 62, 62, 77, 77, 98, 98, 103, 103, 109, 109, 112, 112, 115, 115, 136, 136, 149, 149, 151, 151, 162, 162, 204, 204, 218, 218, 229, 229, 255, 255, 258, 258, 274, 274, 310, 310, 337, 337, 352, 352, 366, 366, 375, 375, 396, 396, 403, 403, 408, 408, 434, 434, 442, 442, 517, 517, 626, 626, 638, 638, 679, 679, 735, 735, 744, 744, 921, 921, 931, 931], "q = (0, 1/2, 1/2)": [42, 42, 67, 67, 73, 73, 86, 86, 100, 100, 104, 104, 113, 113, 121, 121, 123, 123, 149, 149, 176, 176, 182, 182, 217, 217, 233, 233, 244, 244, 244, 244, 255, 255, 273, 273, 312, 312, 317, 317, 321, 321, 354, 354, 373, 373, 390, 390, 415, 415, 419, 419, 428, 428, 447, 447, 520, 520, 581, 581, 629, 629, 690, 690, 760, 760, 769, 769, 920, 920, 921, 921], "q = (0, 0, 1/2)": [42, 42, 73, 73, 78, 78, 79, 79, 88, 88, 98, 98, 115, 115, 123, 123, 137, 137, 139, 139, 178, 178, 181, 181, 217, 217, 236, 236, 243, 243, 244, 244, 251, 251, 280, 280, 296, 296, 317, 317, 329, 329, 362, 362, 367, 367, 396, 396, 407, 407, 424, 424, 424, 424, 453, 453, 515, 515, 589, 589, 624, 624, 691, 691, 760, 760, 770, 770, 916, 916, 925, 925], "q = (1/2, 0, 1/2)": [51, 51, 51, 51, 81, 81, 81, 81, 98, 98, 100, 100, 123, 123, 143, 143, 145, 145, 155, 155, 174, 174, 178, 178, 188, 188, 192, 192, 265, 265, 272, 272, 278, 278, 282, 282, 322, 322, 328, 328, 350, 350, 351, 351, 362, 362, 376, 376, 387, 387, 396, 396, 424, 424, 443, 443, 541, 541, 570, 570, 670, 670, 685, 685, 697, 697, 702, 702, 931, 931, 935, 935], "q = (1/2, 1/2, 1/2)": [54, 54, 57, 57, 67, 67, 91, 91, 100, 100, 105, 105, 123, 123, 141, 141, 142, 142, 157, 157, 171, 171, 178, 178, 180, 180, 207, 207, 262, 262, 272, 272, 274, 274, 283, 283, 326, 326, 329, 329, 348, 348, 354, 354, 358, 358, 376, 376, 382, 382, 396, 396, 430, 430, 438, 438, 518, 518, 614, 614, 642, 642, 692, 692, 699, 699, 702, 702, 932, 932, 935, 935], "q = (1/2, 1/2, 0)": [62, 62, 62, 62, 76, 76, 76, 76, 107, 107, 107, 107, 121, 121, 121, 121, 139, 139, 139, 139, 156, 156, 156, 156, 209, 209, 209, 209, 241, 241, 241, 241, 270, 270, 270, 270, 322, 322, 322, 322, 359, 359, 359, 359, 377, 377, 377, 377, 409, 409, 409, 409, 437, 437, 437, 437, 570, 570, 570, 570, 668, 668, 668, 668, 739, 739, 739, 739, 926, 926, 926, 926]}, "dispersion_cm-1": {"(ζ, 0, 0)": {"ζ = 0": [-10, 0, 0, 0, 51, 54, 63, 76, 76, 82, 84, 103, 104, 105, 107, 107, 138, 146, 151, 155, 161, 161, 169, 194, 199, 205, 206, 206, 213, 222, 252, 269, 274, 279, 294, 305, 307, 312, 318, 326, 327, 349, 353, 357, 373, 379, 385, 397, 399, 404, 418, 421, 426, 444, 448, 449, 511, 529, 542, 637, 642, 665, 670, 713, 729, 744, 766, 787, 813, 854, 974, 974], "ζ = 1/4*": [14, 31, 45, 54, 58, 78, 82, 83, 93, 101, 101, 101, 103, 104, 111, 111, 140, 140, 140, 143, 145, 161, 187, 189, 193, 195, 212, 213, 223, 224, 252, 265, 267, 270, 289, 293, 309, 315, 326, 329, 336, 350, 351, 361, 370, 389, 391, 396, 397, 411, 414, 417, 419, 442, 445, 446, 514, 520, 571, 639, 649, 662, 685, 694, 695, 722, 773, 792, 841, 881, 962, 965], "ζ = 1/2": [38, 38, 62, 62, 77, 77, 98, 98, 103, 103, 109, 109, 112, 112, 115, 115, 136, 136, 149, 149, 151, 151, 162, 162, 204, 204, 218, 218, 229, 229, 255, 255, 258, 258, 274, 274, 310, 310, 337, 337, 352, 352, 366, 366, 375, 375, 396, 396, 403, 403, 408, 408, 434, 434, 442, 442, 517, 517, 626, 626, 638, 638, 679, 679, 735, 735, 744, 744, 921, 921, 931, 931]}, "(0, ζ, 0)": {"ζ = 0": [0, 0, 0, 38, 51, 63, 75, 76, 76, 80, 82, 103, 104, 105, 107, 138, 146, 151, 155, 155, 161, 163, 166, 199, 205, 206, 206, 213, 220, 222, 252, 270, 274, 279, 288, 294, 305, 307, 318, 321, 326, 327, 349, 353, 357, 379, 385, 399, 402, 404, 418, 418, 421, 426, 444, 449, 529, 542, 637, 642, 665, 670, 712, 713, 716, 729, 761, 766, 811, 813, 974, 974], "ζ = 1/4*": [14, 21, 31, 38, 50, 65, 72, 73, 77, 79, 80, 95, 104, 107, 111, 133, 146, 149, 156, 160, 160, 166, 167, 197, 202, 205, 207, 215, 220, 220, 253, 265, 275, 290, 290, 292, 304, 308, 313, 315, 327, 328, 352, 358, 359, 377, 385, 394, 402, 403, 419, 419, 421, 424, 446, 449, 531, 540, 638, 641, 666, 669, 712, 713, 718, 727, 762, 766, 811, 813, 974, 974], "ζ = 1/2": [25, 25, 39, 39, 63, 63, 73, 73, 74, 74, 80, 80, 106, 106, 123, 123, 147, 147, 159, 159, 165, 165, 181, 181, 205, 205, 214, 214, 218, 218, 257, 257, 284, 284, 299, 299, 302, 302, 309, 309, 328, 328, 357, 357, 369, 369, 387, 387, 402, 402, 420, 420, 422, 422, 448, 448, 536, 536, 640, 640, 667, 667, 712, 712, 723, 723, 764, 764, 812, 812, 974, 974]}, "(0, 0, ζ)": {"ζ = 0": [-10, 0, 0, 0, 51, 54, 63, 75, 76, 76, 82, 103, 104, 105, 107, 110, 138, 146, 151, 155, 161, 163, 167, 194, 199, 205, 206, 206, 213, 246, 252, 269, 279, 281, 288, 294, 305, 307, 312, 318, 326, 327, 353, 357, 373, 379, 385, 399, 399, 404, 418, 418, 421, 426, 444, 453, 511, 529, 588, 637, 642, 665, 712, 713, 729, 761, 766, 787, 813, 833, 974, 974], "ζ = 1/4*": [24, 39, 53, 54, 58, 70, 78, 78, 83, 89, 89, 100, 105, 107, 107, 124, 137, 139, 139, 146, 168, 174, 178, 183, 195, 207, 217, 217, 224, 256, 260, 267, 272, 278, 278, 285, 291, 303, 306, 306, 328, 350, 351, 353, 365, 372, 403, 403, 406, 407, 407, 421, 422, 431, 442, 455, 512, 523, 585, 622, 629, 636, 702, 712, 730, 751, 781, 794, 829, 868, 961, 965], "ζ = 1/2": [42, 42, 73, 73, 78, 78, 79, 79, 88, 88, 98, 98, 115, 115, 123, 123, 137, 137, 139, 139, 178, 178, 181, 181, 217, 217, 236, 236, 243, 243, 244, 244, 251, 251, 280, 280, 296, 296, 317, 317, 329, 329, 362, 362, 367, 367, 396, 396, 407, 407, 424, 424, 424, 424, 453, 453, 515, 515, 589, 589, 624, 624, 691, 691, 760, 760, 770, 770, 916, 916, 925, 925]}}, "density_of_states": {"bin_width_cm-1": 50, "percent_of_modes": [3, 11, 13, 8, 7, 8, 8, 10, 10, 0, 3, 2, 3, 4, 4, 2, 0, 1, 3, 1], "percent_imaginary": "<0.1"}, "mean_frequency_cm-1": null, "zero_point_energy_meV_per_atom": null, "vibrational_entropy_J_per_K_mol_atoms": null, "isochoric_heat_capacity_J_per_K_mol_atoms": null}, "measured": ["Measured: highest zone-centre phonon 778 cm⁻¹ (powder, micro-Raman spectroscopy)."], "structure": {"cell": {"a": 5.629, "b": 11.713, "c": 5.018}, "sites": [["Sn", "4c", 0.25, 0, 0.2132], ["W", "4d", 0.6616, 0.25, 0.25], ["O", "8e", 0.0965, 0.1049, 0.8988], ["O", "8e", 0.1311, 0.7036, 0.999]], "relaxed_in": "r²SCAN", "starting_structure": "a measured one from the Crystallography Open Database"}, "ground_state": {"method": "r²SCAN", "program": "our DFT code", "energy_above_hull_meV_per_atom": 2, "magnetic_order": "none"}, "notes_on_the_results": {"notes": ["There are imaginary modes at 1 of the 10 wavevectors that were calculated. The lowest calculated mode is 10i cm⁻¹ at Γ. It has 85% of its kinetic energy on Sn and 12% on O, and moves the atoms mostly along a. Sn moves furthest. So the crystal would probably distort at 0 K, unless zero-point motion prevents it. Heat can make such a structure stable, which harmonic phonons can't show.", "The optical frequencies at Γ are without the shift of the longitudinal modes, which takes none above the highest.", "The sums over the modes don't count as values, since they need every mode to be real. With every imaginary mode taken as a real one of the same size, the sums over the zone give a mean frequency of 343 cm⁻¹, a zero-point energy of 63.7 meV per atom, and at 298 K an entropy of 22.8 and a heat capacity of 19.3 J/(K·mol of atoms). The lowest gap in the spectrum runs from 455 to 511 cm⁻¹."]}, "run_times": {"this_property": ["Our DFT code, r²SCAN single point (24 atoms, 64 k-points): 22 s on 4 vCPUs (AMD EPYC).", "Our DFT code, r²SCAN single point, 121 runs: from 12 s (24 atoms, 64 k-points) to 2.4 min (96 atoms, 16 k-points) on 16 vCPUs, summing to 83 min.", "Our DFT code, r²SCAN DFPT permittivity and Born charges with their ground state (24 atoms, 48 k-points, further k-points of its own for the field's response): 60 s on 16 vCPUs (AMD EPYC).", "phonopy, phonon spectrum and thermal properties from given force constants (24 atoms): 12 s on 4 vCPUs (Intel Xeon).", "phonopy, phonon density of states from given force constants (24 atoms): 2 s on 4 vCPUs (Intel Xeon).", "phonopy, phonon dispersion from given force constants (24 atoms): 2 s on 4 vCPUs (Intel Xeon).", "Together these used 22 vCPU-hours."]}}